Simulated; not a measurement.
{"formula": "Ba3GaS4Cl", "space_group": "Pnma", "property": "orbital make-up of the electronic states", "method": {"name": "r²SCAN+rVV10, with Löwdin's projections of the states", "program": "our DFT code", "known_error": "In our tests on 61 crystals, our DFT code and VASP agreed within 0.05 eV on a centre and 1 point on a share nine times in ten, but another choice of orbitals often changes a share by 10 to 60% of itself, and typically moves a centre by 0.1 eV, or by 0.3 for an early metal's d and 0.7 for a metal's p."}, "notes": ["Our DFT code projects the states on free atoms' orbitals, made orthogonal by Löwdin's method, and our own script averages over energy, so counts and shares are approximate.", "A shell's centre is the mean energy of the middle 80% of its filled states, over all its element's atoms, and its marks are the means around their 10% and 90% points. Its count includes its share of the bonds, so a formally empty shell has one too.", "Energies are from the valence-band top, and states are counted down to −17 eV. A shell may have gaps between its marks, so its centre is a mean and needn't be a level. Weight in a distant band can pull a mark far out, and the centre too.", "The shares of the highest filled and the lowest empty state are means over any states that are degenerate with them. Those within 0.3 eV can differ, since a flatter band nearby can outweigh that state.", "The rest of the states lies in shells that aren't named, such as most elements' outer s, or in no orbital, as between the atoms. Most metals' empty p shells aren't projected on, so their neighbours' counts and shares take in part of that weight.", "The empty d shell of Ba is projected on for the shares, and not for the counts.", "The d shell of Ba is wide enough to take in part of the neighbours' states, so its weight in the filled states can be too high.", "These states are calculated without spin–orbit coupling, which would split Ba 5p.", "The remaining notes are on the crystal's structure and ground state.", "The gap in r²SCAN+rVV10 is typically 20 to 30% too narrow, by our tests."], "values": {"filled_shells": {"Ba 5p": {"electrons_per_atom": 6.0, "centre_eV": -11.94, "lower_mark_eV": -12.6, "upper_mark_eV": -10.8}, "Ga 4s": {"electrons_per_atom": 0.9, "centre_eV": -7.62, "lower_mark_eV": -13.1, "upper_mark_eV": -4.9}, "Ga 4p": {"electrons_per_atom": 1.9, "centre_eV": null, "lower_mark_eV": null, "upper_mark_eV": -2.1}, "S 3p": {"electrons_per_atom": 5.2, "centre_eV": -1.32, "lower_mark_eV": -3.5, "upper_mark_eV": -0.3}, "Cl 3p": {"electrons_per_atom": 5.8, "centre_eV": -3.04, "lower_mark_eV": -3.3, "upper_mark_eV": -2.2}}, "shares_within_0.3_eV_of_the_valence_band_top_percent": {"S 3p": 90, "Ba 5d": 5, "Cl 3p": 1, "the rest": 3}, "shares_within_0.3_eV_of_the_conduction_band_bottom_percent": {"Ba 5d": 74, "S 3p": 5, "Ga 4s": 5, "Ga 4p": 2, "Cl 3p": 1, "the rest": 14}, "shares_of_the_highest_filled_state_percent": {"S 3p": 91, "Ba 5d": 4, "Cl 3p": 3, "the rest": 3}, "shares_of_the_lowest_empty_state_percent": {"Ba 5d": 80, "S 3p": 2, "Ga 4s": 2, "the rest": 15}}, "structure": {"cell": {"a": 12.261, "b": 9.573, "c": 8.411}, "sites": [["Ba", "4c", 0.0186, 0.25, 0.0865], ["Ba", "8d", 0.1676, 0.0195, 0.5833], ["Ga", "4c", 0.3934, 0.25, 0.8104], ["S", "4c", 0.2119, 0.25, 0.8621], ["S", "4c", 0.4932, 0.25, 0.0366], ["S", "8d", 0.0736, 0.5478, 0.1873], ["Cl", "4c", 0.2685, 0.25, 0.3316]], "relaxed_in": "r²SCAN+rVV10", "starting_structure": "a measured one from the Crystallography Open Database"}, "ground_state": {"method": "r²SCAN+rVV10", "program": "our DFT code", "energy_above_hull_meV_per_atom": 0, "magnetic_order": "none"}, "notes_on_the_results": {"notes": ["Part of Ga 4p lies far down, among the s bands, which pull its lower mark down to −12.4 eV, and can pull its centre too, which comes out at −6.05 eV, so neither is given as a value.", "The highest energy at which Ba 5p holds most of the states is −11.04 eV, with no empty range between that and the next filled states."]}, "run_times": {"this_property": ["Our DFT code, r²SCAN+rVV10 single point with density of states, 2 runs (36 atoms, 3×3×3 k-mesh, 210-point k-mesh for the density of states): 1.8 to 2.3 min each on 16 vCPUs (AMD EPYC).", "Of these, the runs added for the analysis of the shells (methods run: r²SCAN+rVV10) used 29 vCPU-minutes.", "Of these, the runs added for the analysis of the band edges (methods run: r²SCAN+rVV10) used 37 vCPU-minutes.", "A calculation may also rest on runs that weren't added for it."]}}